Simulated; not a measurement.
{"material": "amorphous Ta₂O₅", "defect": "holes trapped by the film itself, singly and as a closed-shell pair", "method": "These results are calculated by density functional theory, in the hybrid HSE06 unless a key names another functional. The film is modelled by 6 periodic cells, with no surface, which were chosen from 8 for a low energy and a wide gap. First the learned potential PET-MAD-S 1.6 quenched them from the melt at about 70 K/ps, with springs to keep hot anions from pairing. r²SCAN then aged each by keeping whichever of over 100 local disturbances lowered it, and r²SCAN+rVV10 relaxed it to zero stress. Plain r²SCAN then relaxed its atoms once more. Each site is one cell, with the deepest trap that was found in it at each charge. A pair can lie elsewhere than a single carrier, or switch several bonds, so U needn't be one trap's. Our plane-wave PAW DFT code relaxed each charge at fixed volume and spin, first in r²SCAN (500 eV) from distorted starts and from the neighbouring charges' structures, and then in HSE06 (450 eV) from the best of those, at Γ. Spin–orbit coupling and zero-point motion are left out. Charged cells have Kumagai and Oba's correction, and vertical levels that of Gake et al., both in our own code, with the film's dielectric constants from perturbation theory in r²SCAN, at Γ in one to three of its cells.", "known_error": "In our tests, mostly on vacancies, H and main-group guests in oxides and nitrides, a site's thermodynamic level in HSE06 moved by 0.05 eV in VASP at the same structures (root mean square), by 0.2 in a cell four times as large, and by 0.2 with 60% more starts, which moved a mean of six sites by 0.1. Most hardly moved, and a few by 1 eV or more. Those starts moved HSE06's vertical levels by 0.4 eV, and formation energies in both HSE06 and r²SCAN by 0.2, apart from two sites in Si₃N₄. Where we compared them, HSE06's gaps of such cells lay from about 1.5 eV under measured ones (SiO₂ and AlN) to about 1 over (Nb₂O₅), so whether a level near an edge is in a real film's gap isn't settled.", "check_against_measurements": "In HSE06, eleven vertical levels in amorphous oxides were 0.9 eV from measured absorption, photoemission and detrapping energies (root mean square), which misses our bar of 0.6, though an absorption also has the attraction that these leave out. The error in a change was 1.2 eV, against 2.1 for predicting none. HSE06's thermodynamic levels in two silicate glasses failed against redox potentials in melts: under 80% of pairs were in order, and changes were worse than predicting none. A melt compensates each charge and these cells don't, and the errors follow the defect's charge, by about 1 eV for each unit.", "definitions": "A level is the Fermi level at which two relaxed charges are equal in energy, whatever barrier lies between them. A vertical level keeps the atoms of its first charge, and has no attraction between electron and hole. Each method's edges are its own highest filled and lowest empty levels of the same cell with nothing added. They can be tail states, and they and the film's own traps can lie on the miscoordinated atoms that a fast quench leaves. U is the level at which a charge gains an electron less that at which it loses one. A carrier counts as spread if under about half of it lies in a sphere of 15 atoms' volume. So small a cell can't hold a shallow, hydrogen-like state. A state with no unpaired electron is spin-restricted. Each method has its own state of each charge, which is the lowest that it found, except that one with a spread carrier has to be 0.7 eV lower to count. Charges that weren't tried can be lower, as the film itself can trap further carriers. A bond is any contact within 0.45 Å of the covalent radii's sum that no third atom bridges at over 80°. An atom's spin or share is that in its Voronoi cell.", "charges_tried": ["+2", "+1", "0"], "site": "3 of 6", "the_host_cells_atoms_by_number_of_bonds_in_r2scan": {"O": {"2": 53, "3": 22}, "Ta": {"5": 11, "6": 16, "7": 3}}, "structure_before_relaxing_made_from_the_r2scan_host": {"lattice_angstrom": [[11.624, -0.407, 0.183], [-0.397, 11.579, -0.076], [0.184, -0.077, 10.814]], "positions_angstrom": {"O1": [2.91, 5.74, 5.23], "O2": [9.47, 3.87, 9.41], "O3": [9.46, 6.57, 5.04], "O4": [4.05, 11.35, 11.11], "O5": [1.87, 8.79, 4.01], "O6": [4.8, 4.68, 3.79], "O7": [8.58, 9.22, 6.25], "O8": [9.9, 10.97, 2.96], "O9": [0.18, 5.49, 5.6], "O10": [2.19, 9.93, 1.69], "O11": [-0.23, 8.32, 6.18], "O12": [9.39, 3.57, 1.46], "O13": [-0.16, 4.14, 3.32], "O14": [2.23, 11.22, 5.72], "O15": [3.24, 1.93, 1.43], "O16": [4.48, 6.99, 6.96], "O17": [4.44, 8.81, 9.88], "O18": [5.48, 8.97, 5.09], "O19": [1.56, 3.87, 1.14], "O20": [4.92, 6.21, 9.63], "O21": [5.24, 0.93, 8.6], "O22": [9.74, 9.31, 0.92], "O23": [8.48, 1.84, 3.33], "O24": [10.16, 2.31, 7.24], "O25": [7.59, 8.34, 3.46], "O26": [4.18, 1.59, 3.75], "O27": [10.09, -0.37, 7.92], "O28": [4.41, 3.44, 9.27], "O29": [1.49, 6.33, 2.96], "O30": [11.2, 1.51, 1.53], "O31": [-0.09, 6.08, 8.19], "O32": [5.13, 4.33, 6.66], "O33": [-0.27, 8.4, 2.58], "O34": [5.94, 2.55, 2.35], "O35": [7.23, 10.84, 2.43], "O36": [6.73, 3.68, 8.77], "O37": [1.76, 13.21, -1.05], "O38": [2.32, 7.27, 9.05], "O39": [6.88, 7.98, 7.79], "O40": [6.9, 8.16, 10.64], "O41": [7.65, 4.67, 3.51], "O42": [7.25, 4.02, 0.59], "O43": [9.58, 0.05, 10.85], "O44": [4.47, 10.83, 3.06], "O45": [11.07, 4.9, 0.4], "O46": [9.02, 6.4, 2.07], "O47": [0.69, 7.58, 11.17], "O48": [9.08, 4.74, 6.98], "O49": [2.39, 8.75, 6.8], "O50": [6.99, 10.84, 4.9], "O51": [8.37, 1.56, 9.04], "O52": [4.29, 4.05, 0.85], "O53": [3.9, 2.04, 6.41], "O54": [9.53, 7.35, 7.84], "O55": [-0.35, 10.74, 5.89], "O56": [5.95, 5.96, 11.87], "O57": [0.88, 0.93, 7.91], "O58": [3.18, -1.08, 8.9], "O59": [7.08, 11.04, 7.51], "O60": [3.07, 7.34, 1.13], "O61": [5.25, 8.53, 2.11], "O62": [0.72, -0.31, 0.19], "O63": [7.61, 5.75, 9.79], "O64": [0.04, 9.92, 8.49], "O65": [0.96, 2.04, 5.49], "O66": [4.92, 9.73, 7.63], "O67": [6.52, 6.42, 5.03], "O68": [2.02, 0.41, 3.39], "O69": [6.92, -0.78, 10.13], "O70": [1.96, 4.55, 9.61], "O71": [7.03, 2.34, 6.74], "O72": [9.84, 0.5, 5.37], "O73": [8.9, 9.35, 9.11], "O74": [9.72, 6.78, 10.38], "O75": [2.49, 3.43, 3.85], "Ta76": [10.29, 7.63, 1.27], "Ta77": [10.3, 11.22, 1.13], "Ta78": [0.98, 6.12, 9.67], "Ta79": [8.75, 0.09, 3.91], "Ta80": [5.81, 4.73, 10.26], "Ta81": [4.82, 5.68, 5.52], "Ta82": [10.14, 9.24, 7.38], "Ta83": [10.43, 6.03, 6.7], "Ta84": [1.26, 9.54, 5.57], "Ta85": [11.37, 3.35, 1.74], "Ta86": [1.44, 5.05, 4.26], "Ta87": [9.15, 4.9, 10.83], "Ta88": [5.32, 2.56, 7.62], "Ta89": [5.12, -0.74, 9.55], "Ta90": [1.64, 8.18, 2.1], "Ta91": [2.95, 3.08, 10.59], "Ta92": [7.98, 7.63, 9.27], "Ta93": [4.91, 7.6, 0.51], "Ta94": [6.03, 9.7, 3.36], "Ta95": [8.53, -0.27, 9.2], "Ta96": [7.65, 3.27, 2.39], "Ta97": [1.54, -0.26, 9.19], "Ta98": [6.67, 9.5, 6.53], "Ta99": [4.18, 3.25, 2.73], "Ta100": [2.67, 1.37, 5.02], "Ta101": [3.47, 0.06, 2.2], "Ta102": [11.16, 0.83, 6.7], "Ta103": [8.04, 6.6, 3.88], "Ta104": [8.47, 3.08, 7.84], "Ta105": [3.69, 8.22, 8.07]}}, "gap_in_hse06_ev": 4.79, "gap_in_r2scan_ev": 3.71, "levels": [{"charges": "+2/+1", "above_valence_edge_in_hse06_ev": 1.53, "below_conduction_edge_in_hse06_ev": 3.26, "above_valence_edge_in_r2scan_ev": 0.61}, {"charges": "+1/0", "above_valence_edge_in_hse06_ev": 0.93, "below_conduction_edge_in_hse06_ev": 3.86, "above_valence_edge_in_r2scan_ev": 0.25}, {"charges": "+2/0", "above_valence_edge_in_hse06_ev": 1.23, "below_conduction_edge_in_hse06_ev": 3.56, "above_valence_edge_in_r2scan_ev": 0.43}], "vertical_levels": [{"from_charge": "+1", "to_charge": "0", "above_valence_edge_in_hse06_ev": 2.64, "below_conduction_edge_in_hse06_ev": 2.15}], "u_by_charge_in_hse06_ev": {"+1": -0.6}, "states_in_hse06": [{"charge": "+2", "unpaired_electrons": 0, "carriers": "bound", "lowest_of_the_charges_tried_at_fermi_levels": "below 1.23 eV", "correction_included_in_hse06_ev": 0.18, "new_bonds_between_anions": ["O52–O56 at 1.43 Å"], "trapped_pairs": [{"what": "two holes, in a new bond", "mainly_on": [{"atom": "O52", "bonds": "O at 1.44, Ta at 2.06, Ta at 2.32 Å"}, {"atom": "O56", "bonds": "O at 1.44, Ta at 2.14, Ta at 2.18 Å"}]}], "other_minima": [{"uncorrected_energy_over_this_in_hse06_ev": 0.19, "unpaired_electrons": 0}], "unpaired_electrons_tried_in_either_method": [0], "starts": {"HSE06": 2, "r²SCAN": 12}, "largest_force_ev_per_angstrom": 0.034, "relaxed_positions_of_atoms_that_moved_over_0.15_angstrom": {"O4": [4.03, 11.51, 11.09], "O6": [4.84, 4.8, 3.9], "O10": [2.19, 9.77, 1.65], "O14": [2.17, 11.23, 5.48], "O15": [3.57, 2.52, 1.29], "O26": [4.44, 1.81, 4.03], "O28": [4.53, 3.44, 9.46], "O32": [5.01, 4.39, 6.77], "O40": [6.86, 8.01, 10.72], "O52": [4.71, 4.7, 1.11], "O56": [5.74, 5.77, 12.07], "O68": [2.33, 0.69, 3.15], "Ta80": [5.98, 4.71, 10.18], "Ta90": [1.56, 8.0, 2.13], "Ta93": [4.77, 7.66, 0.43], "Ta99": [4.32, 3.28, 2.91], "Ta101": [3.52, -0.26, 2.1], "Ta105": [3.59, 8.35, 8.07]}}, {"charge": "+1", "unpaired_electrons": 1, "carriers": "bound", "correction_included_in_hse06_ev": 0.06, "atoms_with_most_spin": [{"atom": "O7", "spin": 0.86, "bonds": "Ta at 2.09, Ta at 2.15 Å"}], "other_minima": [{"uncorrected_energy_over_this_in_hse06_ev": 0.05, "unpaired_electrons": 1}, {"uncorrected_energy_over_this_in_hse06_ev": 0.18, "unpaired_electrons": 1}, {"uncorrected_energy_over_this_in_hse06_ev": 0.3, "unpaired_electrons": 1}], "unpaired_electrons_tried_in_either_method": [1], "starts": {"HSE06": 7, "r²SCAN": 10}, "largest_force_ev_per_angstrom": 0.022, "relaxed_positions_of_atoms_that_moved_over_0.15_angstrom": {"O50": [7.13, 10.68, 4.93], "Ta82": [10.29, 9.24, 7.53]}}, {"charge": "0", "unpaired_electrons": 0, "lowest_of_the_charges_tried_at_fermi_levels": "above 1.23 eV", "unpaired_electrons_tried_in_either_method": [0], "starts": {"HSE06": 2, "r²SCAN": 3}, "largest_force_ev_per_angstrom": 0.022}]}